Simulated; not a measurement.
{"formula": "NH4CuCl3", "space_group": "P-4m2", "property": "magnetic ground state among collinear orders", "method": {"name": "r²SCAN", "program": "dft", "known_error": "On oxides and halides that come out as metals without a U in our tests, it told rightly whether a magnet has a net moment or is an antiferromagnet in 25 of 44, and gave moments to 32 of 38 that have no magnetic order. Its competing phases and elements may have used any of our builds. Put on one zero, their energies agreed within 0.13 meV per atom in nine of ten, but about one magnetic run in fifty ended in another state."}, "notes": ["The moments are spins alone, and a site's is that within a sphere whose radius is about 0.4 of its atom's shortest bond.", "r²SCAN binds monovalent Cu in halides too weakly against divalent Cu and the metal, by 0.3 to 0.5 eV for each Cu atom in our tests against measurement. So it makes the real CuCl, CuBr and CuI unstable, and halides with less Cu too stable.", "Without a U, r²SCAN can turn an insulating oxide or halide with moments into a metal."], "caution": "Some of these results are doubtful; see the notes after them.", "structure": {"cell": {"a": 4.872, "c": 4.746}, "sites": [["N", "1a", 0, 0, 0], ["H", "4j", 0.1714, 0, 0.1255], ["Cu", "1c", 0.5, 0.5, 0.5], ["Cl", "1b", 0.5, 0.5, 0], ["Cl", "2g", 0, 0.5, 0.5071]], "relaxed_in": "r²SCAN", "starting_structure": "a calculated one from the Alexandria database"}, "values": {"magnetic_order": "antiferromagnetic", "kind_of_order_is_decided_in_this_method": false, "net_moment_μB_per_formula_unit": 0.0, "site_moments_μB": {"Cu": [0.17, -0.17]}, "list_of_orders": [{"order": "the ground state's order (spins opposed in all of the Cu–Cu pairs at 4.73 Å)", "energy_meV_per_magnetic_atom": -21}, {"order": "no moments", "energy_meV_per_magnetic_atom": 0}]}, "ground_state": {"method": "r²SCAN", "program": "dft", "energy_above_hull_meV_per_atom": 14}, "notes_on_the_results": {"notes": ["By their coarse meshes of k-points, the list's energies can be several meV off.", "The magnetic order is undecided, since the lowest states are too close to rank with confidence. The values are for one of them. Spins are opposed in all of the Cu–Cu pairs at 4.75 Å and in none at 4.87 Å. The spins form alternating (001) layers, 4.7 Å apart. The pairs that Cl bridges at over 140° are Cu–Cl–Cu at 4.75 Å (180°), all opposed; and Cu–Cl–Cu at 4.87 Å (178°), all parallel. DFT often gives a metal weak moments that the real one lacks, so this one's may not be real.", "This is the lowest state found from seven collinear starts. The list's distances and energies, per Cu, are from rougher runs with fewer k-points, on the structure relaxed from parallel spins. With the two compared states relaxed and with the full k-points, this state lies 0.5 meV per Cu below the state without moments."]}}